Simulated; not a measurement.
{"formula": "Ba2Lu2O5", "space_group": "Ima2", "property": "dielectric response", "method": {"name": "r²SCAN perturbation theory, at 0 K", "program": "dft", "known_error": "In our tests against measurements, in r²SCAN, electronic permittivities of main-group and closed-shell compounds were typically 4% too high (65 crystals), and static ones under 20 were 4% off (85, mostly measured at room temperature)."}, "notes": ["The indices and the reflectance, at normal incidence, hold well below the gap and above the vibrations, and the polarisability is by Clausius and Mossotti's relation. A single permittivity is a mean over directions, and the single index and the reflectance follow from the mean electronic permittivity. The principal indices are listed lowest first, and the birefringence is their spread.", "Tensors have x along a and y in the plane of a and b, and a Born tensor is that of the atom at its site's listed position, with a row for each direction of the field. An element's sites are numbered in the structure's order.", "The listed frequencies are harmonic, at Γ and transverse, with each degenerate set given once. Stability away from Γ wasn't calculated.", "The static permittivity is for a cell that keeps its shape, so it leaves out any part from a piezoelectric strain.", "The remaining notes are on the crystal's structure and ground state.", "The gap in r²SCAN is typically 20 to 30% too narrow, by our tests."], "caution": "The crystal's structure or ground state is in some doubt; see the notes after the results.", "structure": {"cell": {"a": 16.55, "b": 6.312, "c": 6.132}, "sites": [["Ba", "8c", 0.1071, 0.0222, 0], ["Lu", "4a", 0, 0, 0.4933], ["Lu", "4b", 0.25, 0.5691, 0.0316], ["O", "4b", 0.25, 0.6412, 0.3651], ["O", "8c", 0.0113, 0.7456, 0.2461], ["O", "8c", 0.1373, 0.0642, 0.4721]], "relaxed_in": "r²SCAN", "starting_structure": "a calculated one from the Open Quantum Materials Database"}, "values": {"static_permittivity": 15.7, "electronic_permittivity": 3.79, "ionic_permittivity": 11.9, "refractive_index": 1.95, "principal_refractive_indices": [1.941, 1.947, 1.951], "birefringence": 0.01, "reflectance_below_the_gap": 0.103, "electronic_polarisability_Å3_per_formula_unit": 18.4, "static_permittivity_tensor": [[12.0, 0, 0], [0, 15.1, 0], [0, 0, 20.0]], "electronic_permittivity_tensor": [[3.79, 0, 0], [0, 3.81, 0], [0, 0, 3.77]], "born_charges_e": [{"site": "Ba", "mean": 2.64, "tensor": [[2.49, 0, -0.08], [-0.06, 2.84, 0.05], [-0.1, 0.06, 2.57]]}, {"site": "Lu1", "mean": 3.8, "tensor": [[3.43, 0.25, 0], [0, 4.09, 0], [0, 0, 3.89]]}, {"site": "Lu2", "mean": 2.98, "tensor": [[3.68, 0, 0], [0, 2.47, -0.05], [0, -0.21, 2.8]]}, {"site": "O1", "mean": -2.18, "tensor": [[-1.96, 0, 0], [0, -2.03, -0.52], [0, -0.59, -2.56]]}, {"site": "O2", "mean": -2.58, "tensor": [[-1.9, 0, 0], [0, -3.01, -0.46], [0, -0.45, -2.84]]}, {"site": "O3", "mean": -2.36, "tensor": [[-3.17, 0.54, -0.19], [0.4, -2.1, 0.04], [-0.16, 0.03, -1.8]]}], "infrared_active_frequencies_cm-1": [71, 72, 76, 85, 88, 90, 105, 112, 114, 114, 125, 134, 138, 139, 151, 154, 185, 189, 192, 196, 223, 229, 248, 261, 264, 268, 296, 315, 332, 345, 367, 436, 451, 492, 514, 514, 539, 615, 653], "permittivity_that_each_adds": [0.98, 0.02, 0.0, 0.13, 0.47, 0.02, 0.01, 0.13, 1.41, 0.06, 0.05, 0.0, 0.61, 0.4, 0.05, 0.0, 0.08, 0.61, 0.01, 0.01, 1.42, 2.32, 0.0, 0.01, 0.06, 1.75, 0.04, 0.11, 0.03, 0.1, 0.03, 0.2, 0.25, 0.01, 0.29, 0.11, 0.14, 0.0, 0.01], "other_optical_frequencies_cm-1": [72, 91, 121, 134, 153, 217, 240, 259, 304, 402, 494, 654], "highest_polar_longitudinal_frequency_cm-1": 657}, "ground_state": {"method": "r²SCAN", "program": "dft", "energy_above_hull_meV_per_atom": 36, "magnetic_order": "none"}, "notes_on_the_results": {"notes": ["Of the 11.9 that the ions add to the mean permittivity, 2.32 comes from the vibration at 229 cm⁻¹ (kinetic energy 87% O and 13% Lu), 1.75 from that at 268 cm⁻¹ (90% O) and 1.42 from that at 223 cm⁻¹ (90% O and 10% Lu). The lowest vibration that adds 0.1 or more is at 71 cm⁻¹ (56% Lu, 31% Ba and 13% O), and adds 0.98. The polar vibrations' mean frequency, weighted by what each adds and taken over inverse squares, is 142 cm⁻¹.", "The lowest optical vibration's kinetic energy is 56% Lu, 31% Ba and 13% O, and the highest one's 99% O.", "The remaining notes are on the crystal's structure and ground state.", "Another structure of this formula, one built by analogy in space group Pbam, lies 6 meV per atom below the crystal."]}, "run_times": {"this_property": ["r²SCAN DFPT Γ-point phonons, permittivity and Born charges with their ground state (18 atoms, 72 k-points, further k-points of its own for the field's response): 98 s on 16 vCPUs (AMD EPYC)."]}}